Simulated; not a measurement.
{"formula": "LaMgPt2Ge2", "space_group": "P-3m1", "property": "Bader charges", "method": {"name": "r²SCAN, with Bader's analysis of the density", "program": "our DFT code", "known_error": "In our tests on over 100 crystals, our DFT code's and VASP's mean charges of an element differed by 0.01 e in the median, and by about 0.3 e at most, in perchlorates, where our DFT code's match a calculation with all the electrons."}, "notes": ["A Bader charge is not an oxidation state: in a salt it's usually smaller, and in an alloy it also counts how the atoms share the space.", "Our own script averages the atoms' charges, and gives any maximum of the density on a bond between two like atoms of a non-metal or metalloid to those atoms.", "Electrons between the atoms, as in an electride, count as an atom's unless the density has a maximum there.", "The values leave out spin–orbit coupling."], "values": {"mean_charges_e": {"La": 1.65, "Mg": 1.64, "Pt": -1.5, "Ge": -0.15}, "mean_basin_volumes_Å3": {"La": 21.9, "Mg": 5.5, "Pt": 26.1, "Ge": 18.8}}, "structure": {"cell": {"a": 4.355, "c": 7.127}, "sites": [["La", "1a", 0, 0, 0], ["Mg", "1b", 0, 0, 0.5], ["Pt", "2d", "1/3", "2/3", 0.3122], ["Ge", "2d", "1/3", "2/3", 0.7071]], "relaxed_in": "r²SCAN", "starting_structure": "a calculated one from the Alexandria database"}, "ground_state": {"method": "r²SCAN", "program": "our DFT code", "energy_above_hull_meV_per_atom": 26, "magnetic_order": "none"}, "run_times": {"this_property": ["Our DFT code, r²SCAN single point with Bader charges (6 atoms, 972 k-points): 18 s on 4 vCPUs (AMD EPYC)."]}}